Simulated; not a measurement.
{"material": "amorphous Sn₇₆Mg₂₄ oxide", "nominal_atomic_percent": {"Mg": 8.7, "O": 63.77, "Sn": 27.54}, "how_its_cells_were_made": "The learned potential PET-MAD-S 1.6 cooled 6 melts of about 101 atoms (starting temperature 3400 to 3900 K) at 75 to 230 K/ps, with its pressure corrected to DFT's, to 45% of their starting temperature, and then to 300 K in a few ps. VASP, in r²SCAN+rVV10 without spin, then relaxed each glass's atoms and volume at 0 K. Springs kept the hot anions from pairing. So fast a quench leaves more disorder than a real glass has, and the composition may really crystallise or unmix.", "cell": "Number 3 of 6. One cell's values scatter about the glass's.", "atoms_in_the_cell": {"Mg": 9, "O": 65, "Sn": 28}, "structure": {"method": "A learned potential's quench, last relaxed in r²SCAN+rVV10 by our DFT code.", "cubic_cell_side_angstrom": 10.892, "positions_angstrom": {"Mg": [[0.23, 4.0, 4.89], [5.41, 9.7, 8.27], [10.78, 1.53, 2.88], [6.14, 2.05, 8.6], [3.51, 6.1, 0.41], [5.93, 0.06, 0.15], [8.53, 8.59, 0.77], [0.73, 7.95, 1.09], [1.13, 6.34, 6.95]], "O": [[9.92, 8.87, 2.89], [1.68, 2.82, 5.29], [10.01, 3.52, 6.7], [2.29, 7.59, 0.07], [8.29, 3.21, 9.09], [6.7, 6.44, 5.95], [4.82, 3.17, 9.57], [1.0, 7.18, 2.99], [6.76, 1.92, 0.35], [2.19, 2.37, 8.51], [3.96, 10.62, 5.0], [8.77, 7.73, 5.19], [6.67, 0.12, 9.26], [1.57, 1.33, 0.31], [1.49, 9.82, 1.7], [7.14, 1.83, 4.3], [4.09, 6.68, 2.2], [5.52, 5.41, 0.39], [3.95, 0.09, 10.27], [4.75, 10.46, 1.84], [0.61, 0.15, 4.3], [4.03, 4.32, 7.11], [1.18, 4.8, 8.23], [9.71, 6.1, 7.56], [8.57, 3.66, 1.44], [6.18, 7.9, 3.64], [2.14, 1.45, 2.82], [9.83, 0.98, 1.24], [10.54, 3.2, 10.44], [9.64, 0.54, 6.66], [9.39, 0.63, 9.61], [3.01, 7.11, 7.05], [1.09, 10.6, 9.01], [7.68, 4.0, 5.45], [1.74, 5.47, 5.24], [1.0, 8.78, 5.81], [6.85, 7.45, 1.1], [10.35, 8.92, 10.8], [4.79, 0.82, 7.48], [9.63, 2.67, 4.07], [4.02, 2.24, 1.32], [1.99, 0.28, 6.65], [5.06, 8.31, 6.41], [7.2, 1.47, 6.94], [0.92, 7.73, 8.41], [9.66, 9.22, 7.94], [0.42, 3.7, 2.27], [4.97, 8.26, 9.62], [2.96, 4.4, 3.18], [10.03, 5.54, 4.69], [10.06, 5.7, 10.02], [5.96, 4.05, 2.52], [7.85, 5.71, 3.24], [2.5, 4.41, 0.17], [4.24, 2.28, 4.91], [6.33, 5.88, 8.38], [7.39, 10.12, 1.28], [7.09, 9.46, 7.2], [3.69, 5.95, 9.27], [2.9, 8.45, 4.12], [8.1, 7.89, 9.78], [6.63, 10.26, 4.63], [4.4, 5.77, 4.91], [3.33, 9.51, 8.03], [9.9, 6.58, 1.48]], "Sn": [[2.78, 6.43, 3.71], [10.18, 4.15, 8.62], [0.08, 10.88, 10.76], [5.45, 3.39, 0.57], [8.53, 5.73, 6.02], [0.31, 10.18, 7.12], [2.44, 1.08, 4.82], [2.87, 7.8, 9.1], [6.02, 6.17, 2.43], [9.58, 6.97, 3.43], [10.24, 4.71, 0.89], [3.2, 8.97, 6.04], [6.24, 9.65, 2.75], [4.92, 6.19, 6.97], [8.73, 2.16, 10.81], [2.28, 3.2, 1.71], [8.72, 2.22, 5.84], [9.95, 7.56, 9.11], [3.02, 0.28, 1.21], [8.28, 10.73, 8.1], [2.96, 0.61, 8.55], [6.36, 6.9, 10.04], [3.3, 4.04, 5.25], [2.98, 4.08, 8.97], [5.65, 0.98, 5.56], [0.93, 9.19, 3.66], [6.89, 8.41, 5.54], [7.76, 3.59, 3.38]]}}, "density": {"method": "The volume that VASP's r²SCAN+rVV10 gave after the learned potential's quench.", "known_error": "It was 4% from the measured density (root mean square) in 45 oxide glasses and dense films.", "g_per_cm3": 5.89}, "thermal_conductivity": {"method": "Calculated by the harmonic theory of Allen and Feldman, in r²SCAN+rVV10 without spin, by our plane-wave PAW DFT code. That relaxed the cell's atoms again at its volume, to 0.003 eV/Å, and found its force constants by perturbation theory, at 500 eV and Γ. They were interpolated to 4×4×4 wavevectors, with the long-ranged forces of the Born charges. A mode's diffusivity sums its couplings to the others by the heat flux, and we gave that sum's delta function a Gaussian's standard deviation of 1.1 meV, which is four spacings of the lower half of the modes. The modes have Bose–Einstein statistics, and the structure is frozen at every temperature. Anharmonicity, the long free paths of sound waves, any electrons' heat and a film's interfaces are left out.", "known_error": "It usually reads low, and it failed its check on films. For about 55 bulk oxide glasses at room temperature, it gave a median 0.8 of the measured value, and 0.65 to 1.1 for eight in ten. About a quarter of those were measured as diffusivities, which we multiplied by our own heat capacities. For 19 oxide and nitride films the median was 0.8 too, but that range was 0.5 to 1.6, and it predicted the changes between one laboratory's films no better than assuming none. In–Zn and In–Ga–Zn oxides read 0.45 to 0.75, and no oxide of Hf or Zr could be checked. Other temperatures are nearly unchecked, and the cold values can be much lower still, as Si₃N₄'s was at 100 K.", "at_300_k_w_per_m_k": 0.822, "along_x_y_and_z_at_300_k_w_per_m_k": [0.802, 0.813, 0.851], "by_temperature_w_per_m_k": {"100 K": 0.419, "150 K": 0.575, "200 K": 0.687, "250 K": 0.766, "300 K": 0.822, "400 K": 0.891, "500 K": 0.929, "600 K": 0.952}}, "dielectric_response": {"method": "Perturbation theory in r²SCAN+rVV10 by our DFT code, on a shifted 2×2×2 mesh, with the ions' part from the harmonic modes at Γ. One soft mode can dominate that part in a cell.", "known_error": "These weren't themselves checked against measurements. In 356 oxide cells both constants were a median 2% above those of a method in VASP, whose static constant erred by about 25% against measured oxides. That one was 1.6 to 1.8 times too high for five of nine films with much La or Zr, and only 0.4 to 0.6 of the four highest measured constants, those of Nb₂O₅, SrTa₂O₆, LaLuO₃ and a bismuth borate.", "electronic_dielectric_constant": 3.97, "static_dielectric_constant": 16.1, "mean_born_charges_e": {"Mg": 2.14, "O": -2.02, "Sn": 4.01}}, "notes_on_the_results": {"remarks": ["1 of the 6 melts showed Bragg peaks at first, and ended amorphous only when cooled again, faster."]}, "run_times": ["r²SCAN+rVV10 relaxation, perturbation theory with a field and Allen–Feldman sums in our DFT code (102 atoms): 655 s on 16 vCPUs (AMD EPYC)."]}